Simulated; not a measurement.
{"formula": "Zr2Co2Si", "space_group": "Cmmm", "property": "magnetocrystalline anisotropy and orbital moments", "method": {"name": "r²SCAN with spin–orbit coupling, in the projected form, by second variation, summed by tetrahedra", "program": "dft", "known_error": "On 20 ferromagnetic metals in our tests, given their measured structures and orders, it had the measured easy direction for 16 and the anisotropy constant within a factor of two for 10, but another order can reverse its sign. r²SCAN has no unique form for spins that can tilt. On 60 random magnets with small cells, in the DFT code but with smearing, older PAW data and coarser k-meshes, the spin–orbit part in its multicollinear form, which we trust less, differed from the projected form's by a median of 21%, and had the other sign for 6. In the projected form, second variation came within 10% of self-consistent runs for 56 of the 58 of those that had both."}, "notes": ["In the calculated order, spins are opposed in all of the Co–Co pairs at 2.61 Å and in none at 3.21 Å. The real crystal's pattern can be another.", "The anisotropy is for 0 K, and includes the dipolar energy. We haven't tested the orbital moments against measurements.", "The remaining notes are on the crystal's structure and ground state.", "r²SCAN puts the magnetic metals Cr, Fe and Co too low in energy beside many of their compounds, so one that has been made can seem unstable, most of all where that element is among its competing phases.", "r²SCAN can give a metal moments that are too large, or that the real one lacks, and can choose the wrong order."], "caution": "The crystal's structure or ground state is in some doubt; see the notes after the results.", "values": {"anisotropy_constant_MJ_per_m3": 0.53, "anisotropy_energy_meV_per_magnetic_atom": 0.13, "easy_axis": "c", "hard_axis": "a", "direction_is_clear_of_the_k_point_error": true, "orbital_moments_μB": {"spins along c": {"Zr": -0.007, "Co": 0.044}, "spins along b": {"Zr": -0.008, "Co": 0.043}}}, "structure": {"cell": {"a": 4.01, "b": 12.432, "c": 3.21}, "sites": [["Zr", "4i", 0, 0.1367, 0], ["Co", "4j", 0, 0.3169, 0.5], ["Si", "2c", 0.5, 0, 0.5]], "relaxed_in": "r²SCAN", "starting_structure": "a guess, made by putting other elements into a structure that a learned potential had relaxed, and scaling its cell"}, "ground_state": {"method": "r²SCAN", "program": "dft", "energy_above_hull_meV_per_atom": 231, "magnetic_order": "antiferromagnetic"}, "notes_on_the_results": {"notes": ["Spin–orbit coupling is added to the collinear state by second variation. In r²SCAN the spin moments within atomic spheres are Zr ±0.11, Co ±1.06 μB.", "The easiest direction is c. Spins along b cost 0.133 meV per magnetic atom more, and along a, the hardest, 0.163. The barrier between the first two is K = 0.53 MJ/m³, to within about 0.02 from the k-points and how they are summed.", "In meV per magnetic atom, the energy along b less that along c is made of +0.118 from spin–orbit coupling in second variation with smearing, +0.011 from removing the smearing and +0.004 from the dipolar fields between the atoms (without a sample's shape). Half the change in each element's spin–orbit energy is Zr +0.012, Co +0.096, Si +0.006. That splits what two elements cause together equally between them, and would add up to the first part if second order were exact.", "Orbital moments are means over a site's atoms, projected on orthogonalised (Löwdin) atomic orbitals, in second variation, and positive where parallel to the atom's spin.", "The dipolar part is summed over the spin density of the run without spin–orbit coupling. It leaves out each atom's field on itself, taking an atom to be all the points that lie nearest to it. With touching spheres as the atoms, it would be +0.002 meV per magnetic atom, in place of +0.004.", "In its projected form, r²SCAN sees the spin density only along the direction that is being tested, so a tilt of the spins away from that direction has no exchange field.", "The finest k-mesh has 2,400 points. The directions' energies are summed on it by tetrahedra, which have no smearing but converge more slowly with the k-mesh. The density, the spin and orbital moments and the elements' shares have a Gaussian smearing of 0.1 eV. The PAW data and the cutoff, of 561 eV, are the defaults of the DFT code.", "The remaining notes are on the crystal's structure and ground state.", "Another structure of this formula, one from Alexandria in space group C2/c, lies 126 meV per atom below the crystal."]}, "run_times": {"this_property": ["r²SCAN single point (10 atoms, 300 k-points, spin-polarised): 23 s on 4 vCPUs (Intel Xeon).", "NumPy and SciPy, dipolar sum over the spin density: 4 s on 4 vCPUs (Intel Xeon).", "r²SCAN single point with force-theorem magnetic anisotropy, continued from the converged state (10 atoms, 300 k-points, 2,400-point k-mesh for the non-self-consistent bands, spin-polarised): 6.6 min on 4 vCPUs (Intel Xeon).", "Together these used 28 vCPU-minutes."]}}